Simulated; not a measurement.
{"formula": "TiVWCr", "space_group": "F-43m", "property": "relaxed structure and formation energy", "method": {"name": "r²SCAN", "program": "dft", "known_error": "On magnetic metals in our tests, it missed measured formation enthalpies by 0.08 eV per atom and volumes by 2% on average. Its competing phases and elements may have used any of our builds. Put on one zero, their energies agreed within 0.13 meV per atom in nine of ten, but about one magnetic run in fifty ended in another state."}, "notes": ["A learned potential took the relaxation's first steps, and DFT finished it. No distortion of lower symmetry was looked for, except any that an order of spins or orbitals brings, so the crystal may be unstable against one.", "The values with spin–orbit coupling rest on a further run, with no atom moved and the spins started along c. All the others leave it out.", "The hull is built from a list of measured and predicted phases of these elements, in the same method. Most of those were relaxed by a learned potential and then loosely by DFT, which in a few left the potential's cell as it was.", "In our tests the cohesive energies of 22 transition metals missed by 0.4 eV per atom on average, and a compound carries its elements' errors in proportion.", "The states at the Fermi level are averaged over about 0.1 eV.", "Our list of phases has no other structure of this formula, so none was compared.", "r²SCAN puts the magnetic metals Cr, Fe and Co too low in energy beside many of their compounds, so one that has been made can seem unstable, most of all where that element is among its competing phases. In our tests, the formation energies of CoSb, Co₂P, Zr₂Co, HfCo₂, FeGe, FeSi and Cr₃Si lay about 0.1 to 0.2 eV per atom above measured ones, but those of Pt's alloys with Cr or Fe (CrPt₃, FePt, FePt₃ and Fe₃Pt) lay about as far below.", "r²SCAN can give a metal moments that are too large, or that the real one lacks, and can choose the wrong order."], "caution": "Some of these results are doubtful; see the notes after them.", "structure": {"cell": {"a": 6.119}, "sites": [["Ti", "4a", 0, 0, 0], ["V", "4c", 0.25, 0.25, 0.25], ["W", "4b", 0.5, 0.5, 0.5], ["Cr", "4d", 0.75, 0.75, 0.75]], "relaxed_in": "r²SCAN", "before_relaxation": {"source": "a calculated one from the Alexandria database", "space_group": "F-43m", "cell": {"a": 6.116}, "sites": [["Ti", "4a", 0, 0, 0], ["V", "4c", 0.25, 0.25, 0.25], ["W", "4b", 0.5, 0.5, 0.5], ["Cr", "4d", 0.75, 0.75, 0.75]]}}, "values": {"formation_energy_eV_per_atom": 0.058, "energy_above_hull_meV_per_atom": 100, "cohesive_energy_eV_per_atom": 5.14, "band_gap_eV": 0.0, "states_at_fermi_level_per_eV_per_atom": 0.88, "unenhanced_sommerfeld_coefficient_mJ_per_K2_per_mol_of_atoms": 2.07, "density_g_per_cm3": 9.7, "volume_Å3_per_atom": 14.32, "magnetic_order": "antiferromagnetic", "kind_of_order_is_decided_in_this_method": true, "net_moment_μB_per_formula_unit": 0.0, "formation_energy_with_spin_orbit_eV_per_atom": 0.064, "band_gap_with_spin_orbit_eV": 0.0, "states_at_fermi_level_with_spin_orbit_per_eV_per_atom": 0.89, "dimensions_of_bonding": 3, "is_polar": false, "nearest_neighbours_Å": {"Ti–Cr": 2.65, "Ti–V": 2.65, "V–W": 2.65}, "neighbours": {"Ti": "4 V at 2.65 Å, 4 Cr at 2.65 Å and 6 W at 3.06 Å", "V": "4 Ti at 2.65 Å, 4 W at 2.65 Å and 6 Cr at 3.06 Å", "W": "4 V at 2.65 Å, 4 Cr at 2.65 Å and 6 Ti at 3.06 Å", "Cr": "4 Ti at 2.65 Å, 4 W at 2.65 Å and 6 V at 3.06 Å"}, "lowest_mixture_of_other_formulas": [{"formula": "V4W5", "space_group": "C2/m", "share_of_atoms": 0.45, "formation_energy_eV_per_atom": -0.09, "structure_is_from": "OQMD"}, {"formula": "Cr", "share_of_atoms": 0.25}, {"formula": "Ti", "share_of_atoms": 0.225}, {"formula": "TiV2", "space_group": "I4/mmm", "share_of_atoms": 0.075, "formation_energy_eV_per_atom": -0.016, "structure_is_from": "Alexandria"}], "energy_above_that_mixture_meV_per_atom": 100}, "notes_on_the_results": {"notes": ["The formation energy is relative to ω-Ti (lower in r²SCAN than its usual form), bcc V, bcc W and antiferromagnetic bcc Cr.", "In its magnetic order, a distortion strains the crystal by up to 0.9% and shifts atoms by up to 0.02 Å, which is averaged out in the structure that is given."]}, "run_times": {"relaxation_and_ground_state": ["The learned potential PET-OMat, first guess at the structure, which DFT may not use (4 atoms): 7 s on 4 vCPUs (Intel Xeon).", "r²SCAN single point, 4 runs (spin-polarised): from 6 s (4 atoms, 8×8×8 k-mesh, light settings) to 2.6 min (8 atoms, 256 k-points, light settings) on 4 vCPUs (AMD EPYC), summing to 3.1 min.", "r²SCAN relaxation, 2 runs (4 atoms, spin-polarised, 5 steps): 9 s (8×8×8 k-mesh) and 11 s (9×9×9 k-mesh) on 4 vCPUs (AMD EPYC).", "r²SCAN relaxation, 5 runs (spin-polarised): from 15 s (8 atoms, 256 k-points, 8 steps) to 51 s (4 atoms, 16×16×16 k-mesh, 17 steps) on 16 vCPUs (AMD EPYC), summing to 2.1 min.", "r²SCAN single point, 15 runs (light settings): from 3 s (4 atoms, 8×8×8 k-mesh) to 68 s (16 atoms, 128 k-points, spin-polarised) on 4 vCPUs (AMD EPYC), summing to 5.5 min.", "r²SCAN single point, 2 runs (8 atoms, spin-polarised): 11 s (864 k-points) and 28 s (2,048 k-points) on 16 vCPUs (AMD EPYC).", "r²SCAN single point with band energies (8 atoms, 864 k-points, bands at 229 k-points, spin-polarised): 26 s on 16 vCPUs (AMD EPYC).", "r²SCAN single point with density of states (8 atoms, 196 k-points, 1,568-point k-mesh for the density of states, spin-polarised): 10 s on 16 vCPUs (AMD EPYC).", "r²SCAN+SOC single point with density of states (8 atoms, 196 k-points, 1,568-point k-mesh for the density of states): 54 s on 16 vCPUs (AMD EPYC).", "Together these used 1.7 vCPU-hours."]}}